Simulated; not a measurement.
{"formula": "PbSe", "space_group": "Fm-3m", "property": "the elastic constants, and the bulk, shear and Young's moduli", "method": {"name": "small strains, starting from the crystal as relaxed in LDA", "program": "our DFT code", "run_in": "LDA", "as_run": ["Our DFT code strained the relaxed crystal, in LDA."], "in_general": "The cell is strained slightly along each independent direction, its atoms are relaxed, and the elastic constants are read from the stresses, in the ground state's own method and magnetic order. The moduli are Hill's means for a dense polycrystal at 0 K. They say how a perfect crystal gives at first, and nothing of when it yields or breaks. Our DFT code, VASP or ABINIT gives the forces and stresses, and our own scripts fit the constants to them. Outside our DFT code they also relax the atoms, and they correct VASP's stress for its cutoff."}, "notes": ["Our DFT code strained the relaxed crystal, in LDA."], "caution": "Some of these results are doubtful; see the notes after them.", "values": {"bulk_modulus_in_GPa": 58, "shear_modulus_in_GPa": 31, "Young's_modulus_in_GPa": 78}, "structure": {"cell": {"a": 6.038}, "sites": [["Pb", "4a", 0, 0, 0], ["Se", "4b", 0.5, 0.5, 0.5]], "relaxed_in": "LDA", "starting_structure": "a measured one from the Crystallography Open Database"}, "notes_on_the_results": {"notes": ["Elastic constants in GPa (atoms relaxed under strains of about 1%): C₁₁ = 151, C₁₂ = 11.3, C₄₄ = 16.2.", "A polycrystal, by Hill's mean: bulk modulus 58.0 GPa, shear modulus 30.5 GPa, Young's modulus 77.9 GPa, Poisson's ratio 0.28. The crystal is so anisotropic that the mean is only a rough guide, since Reuss's and Voigt's bounds put the shear modulus between 23.4 and 37.7 GPa."]}, "run_times": {"this_calculation": ["Our DFT code, LDA relaxation in a fixed cell for the elastic constants, 2 runs (2 atoms, 1,024 k-points, 1 step): 3 s each on 4 vCPUs (Intel Xeon)."]}}